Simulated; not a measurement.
{"formula": "CaZn13", "space_group": "Fm-3c", "property": "plasma frequency and Fermi velocity", "method": {"name": "r²SCAN", "program": "The DFT code and BoltzTraP2 26.3.1", "known_error": "In our tests on 28 metals, its plasma frequencies missed the measured ones by 13% in the median and were mostly too high, most of all in the magnets Fe and FeSn, at 1.7 and 2.6 times the measured."}, "notes": ["BoltzTraP2 interpolated the bands from 145 irreducible k-points. The sums over the Fermi surface are at 300 K, without spin–orbit coupling. The plasma frequency is Drude's, unscreened. All electrons are taken to have one mean free path λ, which isn't calculated. Correlations that make electrons heavier are left out."], "structure": {"cell": {"a": 12.027}, "sites": [["Ca", "8a", 0.25, 0.25, 0.25], ["Zn", "8b", 0, 0, 0], ["Zn", "96i", 0, 0.1201, 0.1796]], "relaxed_in": "r²SCAN", "starting_structure": "a calculated one from the Materials Project"}, "values": {"plasma_frequency_eV": 3.63, "rms_fermi_velocity_1e5_m_per_s": 7.02, "resistivity_times_mean_free_path_1e-16_ohm_m2": 28.9}, "ground_state": {"method": "r²SCAN", "program": "dft", "energy_above_hull_meV_per_atom": 4, "magnetic_order": "none"}, "notes_on_the_results": {"notes": ["On their own k-mesh, these sums have 0.16 states per eV and atom at the Fermi level."]}, "run_times": {"this_property": ["r²SCAN single point with band energies, 7 runs (28 atoms, 5×5×5 k-mesh): from 13 s (bands at 16 k-points) to 87 s (bands at 320 k-points) on 16 vCPUs (AMD EPYC), summing to 5.4 min.", "BoltzTraP2, band interpolation and Boltzmann transport, 4 runs (28 atoms, 6 bands): from 6 s (16 irreducible k-points) to 8 s (145 irreducible k-points) on 4 vCPUs (Intel Xeon), summing to 26 s.", "Together these used 88 vCPU-minutes."]}}